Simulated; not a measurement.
{"formula": "Li3Mn2FeO6", "space_group": "C2/m", "property": "magnetic ground state among collinear orders", "method": {"name": "r²SCAN+U (U = 1.7 eV on Mn and 2.5 eV on Fe)", "program": "dft", "known_error": "On oxides and halides with a U in our tests, it told rightly whether a magnet has a net moment or is an antiferromagnet in 158 of 184, missed measured ordered moments by 0.3 μB on average, and gave an order to 10 of 11 that really have none. Its competing phases and elements may have used any of our builds. Put on one zero, their energies agreed within 0.13 meV per atom in nine of ten, but about one magnetic run in fifty ended in another state."}, "notes": ["The moments are spins alone, and a site's is that within a sphere whose radius is about 0.4 of its atom's shortest bond.", "A label such as O1 counts that element's sites, in the structure's order.", "In our tests on oxides, the gap in r²SCAN with a U missed measured ones by 0.5 eV on average, and was about as often too wide as too narrow."], "caution": "Some of these results are doubtful; see the notes after them.", "structure": {"cell": {"a": 12.466, "b": 3.022, "c": 5.983, "beta": 104.14}, "sites": [["Li", "2a", 0, 0, 0], ["Li", "4i", 0.3301, 0, 0.6616], ["Mn", "4i", 0.3311, 0, 0.1686], ["Fe", "2c", 0, 0, 0.5], ["O", "4i", 0.1624, 0, 0.5892], ["O", "4i", 0.1748, 0, 0.079], ["O", "4i", 0.4897, 0, 0.2568]], "relaxed_in": "r²SCAN+U (U = 1.7 eV on Mn and 2.5 eV on Fe)", "starting_structure": "a calculated one from the Materials Project"}, "values": {"magnetic_order": "antiferromagnetic", "kind_of_order_is_decided_in_this_method": true, "net_moment_μB_per_formula_unit": 0.0, "site_moments_μB": {"Mn": [3.3, -3.3], "Fe": [3.91, -3.91], "O1": [0.07, -0.07], "O2": [0.07, -0.07], "O3": [0.2, -0.2]}, "list_of_orders": [{"order": "the ground state's order (spins opposed in all of the Mn–Mn pairs at 2.92 Å, all of the Fe–Mn pairs at 2.93 Å and half at 5.01 Å)", "energy_meV_per_magnetic_atom": -65}, {"order": "spins opposed in all of the Mn–Mn pairs at 2.92 Å, all of the Fe–Mn pairs at 2.93 Å and none at 5.01 Å", "energy_meV_per_magnetic_atom": -65}, {"order": "spins opposed in all of the Mn–Mn pairs at 2.92 Å, half of the Fe–Mn pairs at 2.93 Å and half at 5.01 Å", "energy_meV_per_magnetic_atom": -45}, {"order": "Fe opposed to Mn (spins opposed in none of the Mn–Mn pairs at 2.92 Å, all of the Fe–Mn pairs at 2.93 Å and all at 5.01 Å)", "energy_meV_per_magnetic_atom": -39}, {"order": "parallel spins", "energy_meV_per_magnetic_atom": 0}]}, "ground_state": {"method": "r²SCAN+U", "program": "dft", "energy_above_hull_meV_per_atom": 43}, "notes_on_the_results": {"notes": ["By their coarse meshes of k-points, the list's energies can be several meV off.", "Spins are opposed in all of the Mn–Mn pairs at 2.91 Å and in all of the Fe–Mn pairs at 2.93 Å. The spins form alternating (001) layers, 2.0 Å apart.", "This is the lowest state found from 13 collinear starts. The list's distances and energies, per Mn or Fe atom, are from rougher runs with fewer k-points, on the structure relaxed from parallel spins. With the two compared states relaxed and with the full k-points, this state lies 66 meV per Mn or Fe atom below parallel spins. The list leaves out further states, from −39 up.", "The electrons with a U may settle in several states, and this is the lowest that a search found in this cell."]}}